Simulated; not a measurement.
{"formula": "PtGa", "space_group": "P2_13", "property": "surface energy and work function", "of": {"face": "(2 1 0)", "termination": "PtGa, with PtGa at 0.25 Å and PtGa at 0.43 Å beneath it as cut"}, "method": {"name": "r²SCAN on a slab", "program": "dft", "known_error": "In our r²SCAN tests, work functions were 0.2 eV too low on average and up to 0.7 (37 faces of 16 crystals), and five elements' mean surface energies within 21% of measurement; compounds' are untested."}, "notes": ["The surface stress is rough: in our test on one face of a metal, it went from 0.8 to 1.9 N/m with the mesh and the thickness.", "The cut breaks 25.9 Pt–Ga (2.60 to 2.68 Å), 14.8 Ga–Ga (3.05 Å) and 14.8 Pt–Pt (3.03 Å) bonds per nm², for the two new faces together.", "The slab is bare and stoichiometric. A learned potential (PET-OMat) chose its cut and starting positions, from which r²SCAN relaxed it. A reconstruction may have been missed, and no other thickness was tried.", "The values leave out spin–orbit coupling.", "The remaining notes are on the crystal's structure and ground state.", "A real form can lie above another if it is made at high pressure or temperature. DFT can also misrank two forms, as r²SCAN puts rutile above anatase, and hcp Co above bcc."], "values": {"surface_energy_J_per_m2": 1.3, "work_function_eV": 4.85, "tensile_surface_stress_averaged_over_directions_N_per_m": 3.2, "outer_atoms_move_out_from_slab_middle_A": {"Pt": -0.18, "Ga": 0.03}}, "structure": {"cell": {"a": 4.919}, "sites": [["Pt", "4a", 0.3511, 0.3511, 0.3511], ["Ga", "4a", 0.657, 0.657, 0.657]], "relaxed_in": "r²SCAN", "starting_structure": "a calculated one from the Materials Project", "slab": {"atoms": 40, "thickness_A": 11.0, "surface_cell": {"a": 4.92, "b": 11.0, "gamma": 90.0}}}, "ground_state": {"method": "r²SCAN", "program": "dft", "energy_above_hull_meV_per_atom": 32, "magnetic_order": "none"}, "notes_on_the_results": {"notes": ["The remaining notes are on the crystal's structure and ground state.", "The crystal lies 32 meV per atom above another structure of this formula, one from Alexandria in space group P6_3/mmc."]}, "run_times": {"this_property": ["The learned potential PET-OMat, first guess at the structure, which DFT may not use (8 atoms): 9 s on 4 vCPUs (AMD EPYC).", "The learned potential PET-OMat, screening and relaxations of candidate slabs, 3 runs (at most 112 atoms): from 51 s (1 face) to 2.1 min (8 faces) on 16 vCPUs (AMD EPYC), summing to 4.6 min.", "r²SCAN relaxation in a fixed cell (24 atoms, 64 k-points, cell with vacuum, 5 steps): 41 s on 16 vCPUs (AMD EPYC).", "r²SCAN single point (24 atoms, 121 k-points, cell with vacuum): 46 s on 16 vCPUs (AMD EPYC).", "r²SCAN single point, 3 runs (8 atoms): from 63 s (1,694 k-points) to 3.0 min (1,672 k-points) on 4 vCPUs, summing to 5.1 min.", "r²SCAN relaxation in a fixed cell, 2 runs (cell with vacuum, 5 steps): 47 s (24 atoms, 48 k-points) and 85 s (40 atoms, 32 k-points) on 16 vCPUs (AMD EPYC).", "r²SCAN single point, 2 runs (cell with vacuum): 49 s (24 atoms, 88 k-points) and 58 s (40 atoms, 55 k-points) on 16 vCPUs (AMD EPYC).", "Together these used 3.0 vCPU-hours.", "These runs were for 3 cuts of its faces together."]}}